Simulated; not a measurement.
{"formula": "La3NiGe2", "space_group": "Pnma", "property": "magnetic moments under pressure", "method": {"name": "r²SCAN, from cells of slightly less and more volume with the shape and atoms relaxed, at 0 K", "program": "dft", "known_error": "In our tests of r²SCAN on three strongly magnetic metals, the net moment's fall with pressure was within 12% of the measured one in two of them, but three times too small in YFe₂, and in 29 crystals whose d ln m/d ln V was 1 or more, another meta-GGA found no magnetic order in half, and typically differed by a factor of two in the rest."}, "caution": "The crystal's structure or ground state is in some doubt; see the notes after the results.", "values": {"log_moment_slope_with_log_volume": 1.72, "hydrostatic_bulk_modulus_GPa": 53.9}, "structure": {"cell": {"a": 12.073, "b": 4.361, "c": 12.002}, "sites": [["La", "4c", 0.0627, 0.25, 0.1274], ["La", "4c", 0.2179, 0.25, 0.8041], ["La", "4c", 0.3848, 0.25, 0.0538], ["Ni", "4c", 0.1267, 0.25, 0.3657], ["Ge", "4c", 0.2995, 0.25, 0.4922], ["Ge", "4c", 0.4741, 0.25, 0.8107]], "relaxed_in": "r²SCAN", "starting_structure": "a calculated one from the Open Quantum Materials Database"}, "ground_state": {"method": "r²SCAN", "program": "dft", "energy_above_hull_meV_per_atom": 2, "magnetic_order": "ferromagnetic", "kind_of_order_is_decided_in_this_method": false}, "notes_on_the_results": {"notes": ["With 2% less and more volume (steps of 0.02 in ln V), and the shape and atoms relaxed, in the same magnetic order, the pressure changes by +1.09 and −1.06 GPa, which is a bulk modulus of 53.9 GPa. Each 1% of volume changes a by 0.20%, b by 0.22% and c by 0.58%.", "The integral of the spin density's size, which is 0.18 μB per atom, changes by −3.96% when squeezed and by +2.91% when stretched, so d ln m/d ln V is 1.72. The net moment changes by −0.037 and +0.028 μB per formula unit.", "The remaining notes are on the crystal's structure and ground state.", "The magnetic order is undecided, since a rougher run with opposed spins, which are slight within the atomic spheres, ended near or below parallel spins and wasn't followed up. DFT often gives a metal weak moments that the real one lacks, so this one's may not be real."]}, "run_times": {"this_property": ["r²SCAN relaxation in a fixed cell, 8 runs (24 atoms, 144 k-points, spin-polarised): from 2.5 min (3 steps) to 7.6 min (4 steps) on 16 vCPUs (Intel Xeon), summing to 33 min."]}}